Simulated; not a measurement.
{"formula": "Ni6B2As", "space_group": "Immm", "property": "electric field gradients and quadrupole couplings", "method": {"name": "r²SCAN", "program": "our DFT code", "known_error": "In our tests on 74 crystals, 83 quadrupole couplings of various elements lay typically 10% from the measured ones, and within 25% four times in five, though small ones can be far off."}, "notes": ["The gradients are for atoms at rest. Vzz is the tensor's principal value of largest size. A coupling is the size of eQVzz/h, for the isotope's tabulated quadrupole moment Q (Stone, IAEA, INDC(NDS)-0833, 2021). A site's number counts its element's sites in the structure's order."], "caution": "Some of these results are doubtful; see the notes after them.", "values": {"sites": {"Ni1": {"Vzz_1e21_V_per_m2": -5.43, "asymmetry": 0.62, "isotope": "61Ni", "quadrupole_coupling_size_MHz": 21.3, "highest_NQR_line_MHz": 11.3}, "Ni2": {"Vzz_1e21_V_per_m2": -4.77, "asymmetry": 0.58, "isotope": "61Ni", "quadrupole_coupling_size_MHz": 18.7, "highest_NQR_line_MHz": 9.86}, "Ni3": {"Vzz_1e21_V_per_m2": -5.79, "asymmetry": 0.45, "isotope": "61Ni", "quadrupole_coupling_size_MHz": 22.7, "highest_NQR_line_MHz": 11.7}, "B1": {"Vzz_1e21_V_per_m2": 1.05, "asymmetry": 0.68, "isotope": "11B", "quadrupole_coupling_size_MHz": 1.03, "highest_NQR_line_MHz": 0.551}, "B2": {"Vzz_1e21_V_per_m2": 0.32, "asymmetry": 0.45, "isotope": "11B", "quadrupole_coupling_size_MHz": 0.316, "highest_NQR_line_MHz": 0.163}, "As1": {"Vzz_1e21_V_per_m2": -4.63, "asymmetry": 0.93, "Vzz_axis": "along c", "isotope": "75As", "quadrupole_coupling_size_MHz": 34.8, "highest_NQR_line_MHz": 19.8}, "As2": {"Vzz_1e21_V_per_m2": 10.4, "asymmetry": 0.8, "Vzz_axis": "along b (towards a neighbouring B)", "isotope": "75As", "quadrupole_coupling_size_MHz": 77.9, "highest_NQR_line_MHz": 43.0}}}, "structure": {"cell": {"a": 6.681, "b": 6.89, "c": 7.605}, "sites": [["Ni", "8l", 0, 0.2992, 0.239], ["Ni", "8m", 0.1869, 0, 0.172], ["Ni", "8n", 0.2956, 0.3131, 0], ["B", "4g", 0, 0.146, 0], ["B", "4i", 0, 0, 0.3797], ["As", "2b", 0, 0.5, 0.5], ["As", "2d", 0.5, 0, 0.5]], "relaxed_in": "r²SCAN", "starting_structure": "a calculated one from the Alexandria database"}, "ground_state": {"method": "r²SCAN", "program": "our DFT code", "energy_above_hull_meV_per_atom": 82, "magnetic_order": "none"}, "notes_on_the_results": {"notes": ["By Löwdin's projections, As1's p orbital along the axis of Vzz holds 1.34 electrons, and the two across it 1.29 each on average; As2's p orbital along the axis of Vzz holds 1.05 electrons, and the two across it 1.29 each on average. These counts move charge from anions to cations, so they compare only between sites with like neighbours, and to about 0.03 electron. In our tests such counts followed large changes of a gradient, but not always those of about 10%.", "The gradient at Ni1, Ni2 and Ni3 is less sure than the known error says. In our repeats of gradients over 0.3 × 10²¹ V/m² that passed our other checks, our DFT code's and VASP's sizes differed by over a quarter at 17 of 48 sites of Ni and 12 of 44 of Ir, against 4% of all others.", "At Ni1, Ni2, Ni3, B1 and B2, a coarser mesh of k-points may change the gradient by up to a quarter, or by 0.04 × 10²¹ V/m² where it is small.", "Where the asymmetry is near 1, Vzz's sign and axis say little."]}, "run_times": {"this_property": ["Our DFT code, r²SCAN single point with electric field gradients, 2 runs (18 atoms): 24 s (8×8×8 k-mesh) and 57 s (1,215 k-points) on 16 vCPUs (Intel Xeon).", "Our DFT code, r²SCAN single point (18 atoms, 8×8×8 k-mesh): 35 s on 16 vCPUs (Intel Xeon).", "Together these used 31 vCPU-minutes."]}}